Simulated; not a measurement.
{"formula": "NbFeGe", "space_group": "Amm2", "property": "surface energy and work function", "of": {"face": "(0 1 1)", "terminations": ["half a plane of Fe, with Ge at 0.49 Å beneath it as cut", "half a plane of Fe, with NbFeGe at 1.41 Å beneath it as cut"]}, "method": {"name": "r²SCAN on a slab", "program": "dft", "known_error": "In our r²SCAN tests on four faces of Fe and Ni, work functions were 0.25 to 1.0 eV too low, and Fe's mean surface energy matched measurement; other magnets' are untested."}, "notes": ["The slab was started in the crystal's magnetic order, and no other was tried at the face.", "The surface stress is rough: in our test on one face of a metal, it went from 0.8 to 1.9 N/m with the mesh and the thickness.", "The moments are sizes, for each element's outermost atoms, however deep those lie. Each is within a sphere whose radius is about 0.4 of its atom's shortest bond, so a change in that bond at the face changes the value by that alone.", "The cut leaves half of one plane on each side, and a face that ends in a whole plane can have very different values.", "The slab's two sides differ, so its energy and stress are their means, and any pair of numbers is in the order of the terminations.", "The slab is bare and stoichiometric. A learned potential (PET-OMat) chose its cut and starting positions, from which r²SCAN relaxed it, with its middle held. A reconstruction may have been missed, and no other thickness was tried.", "The remaining notes are on the crystal's structure and ground state.", "r²SCAN puts the magnetic metals Cr, Fe and Co too low in energy beside many of their compounds, so one that has been made can seem unstable, most of all where that element is among its competing phases.", "r²SCAN can give a metal moments that are too large, or that the real one lacks, and can choose the wrong order."], "structure": {"cell": {"a": 3.553, "b": 11.305, "c": 6.566}, "sites": [["Nb", "2a", 0, 0, 0], ["Nb", "4d", 0, 0.204, 0.3844], ["Fe", "2b", 0.5, 0, 0.3408], ["Fe", "4e", 0.5, 0.129, 0.714], ["Ge", "2a", 0, 0, 0.5929], ["Ge", "4e", 0.5, 0.1654, 0.0888]], "relaxed_in": "r²SCAN", "starting_structure": "a calculated one from the Materials Project", "slab": {"atoms": 72, "thickness_A": 11.4, "surface_cell": {"a": 7.11, "b": 13.07, "gamma": 90.0}}}, "values": {"mean_surface_energy_J_per_m2": 2.23, "work_function_eV": [4.3, 4.29], "mean_tensile_surface_stress_averaged_over_directions_N_per_m": 1.7, "outer_atoms_move_out_from_slab_middle_A": [{"Fe": -0.08}, {"Fe": -0.26}], "moment_within_spheres_of_topmost_atoms_μB": [{"Fe": 2.97}, {"Fe": 2.96}], "their_moment_within_spheres_in_the_crystal_μB": [{"Fe": 2.41}, {"Fe": 2.41}]}, "ground_state": {"method": "r²SCAN", "program": "dft", "energy_above_hull_meV_per_atom": 19, "magnetic_order": "antiferromagnetic"}, "notes_on_the_results": {"notes": ["The cut breaks 21.5 Nb–Fe (2.86 to 2.93 Å), 12.9 Fe–Ge (2.43 to 2.50 Å), 12.9 Nb–Ge (2.67 to 2.68 Å), 8.6 Nb–Nb (3.42 to 3.44 Å) and 4.3 Fe–Fe (2.85 Å) bonds per nm², for the two new faces together.", "Another cut of this face gives 2.16 J/m², as the mean of its two sides.", "Another cut of this face gives 2.2 J/m², as the mean of its two sides.", "The remaining notes are on the crystal's structure and ground state.", "The crystal's structure is within 0.1 Å of space group P-62m.", "The crystal's relaxation began in space group Ima2 with 18 atoms in the primitive cell, and ended within 0.03 Å of the higher symmetry of space group Amm2.", "The crystal lies 19 meV per atom above another structure of this formula, one from our own calculations in space group P4/nmm."]}, "run_times": {"this_property": ["The learned potential PET-OMat, first guess at the structure, which DFT may not use (36 atoms): 11 s on 4 vCPUs (Intel Xeon).", "The learned potential PET-OMat, screening and relaxations of candidate slabs, 3 runs (at most 96 atoms): from 2.0 min (1 face) to 3.4 min (5 faces) on 16 vCPUs (AMD EPYC), summing to 8.1 min.", "r²SCAN relaxation in a fixed cell, 3 runs (spin-polarised, cell with vacuum): from 2.4 min (36 atoms, 36 k-points, 5 steps) to 6.7 min (72 atoms, 18 k-points, 7 steps) on 16 vCPUs (AMD EPYC), summing to 16 min.", "r²SCAN relaxation in a fixed cell, 4 runs (72 atoms, 18 k-points, spin-polarised, cell with vacuum): from 10 s (6 steps) to 31 s (12 steps) on one H100 GPU, summing to 80 s.", "r²SCAN single point, 7 runs (spin-polarised): from 10 s (72 atoms, 40 k-points, cell with vacuum) to 20 s (72 atoms, 45 k-points, cell with vacuum) on one H100 GPU, summing to 1.7 min.", "r²SCAN single point, 4 runs (spin-polarised): from 2.8 min (36 atoms, 72 k-points, cell with vacuum) to 4.7 min (72 atoms, 216 k-points) on 16 vCPUs (AMD EPYC), summing to 15 min.", "Together these used 10 vCPU-hours and 3.0 min of an H100.", "These runs were for 7 cuts of its faces together."]}}